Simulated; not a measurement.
{"property": "adsorption energy", "adsorbate": "N2H4", "adsorbate_name": "hydrazine", "adsorbate_formula": "H4N2", "surface": "bare Mo(110)", "series": ["Adsorption of N2H4 on the close-packed faces of bare metals, changing the metal", "Adsorption of N2H4 on the metals, nitrides and oxides that meet in selective deposition, changing the surface"], "definition": "The energy of the slab with one adsorbate, less those of the relaxed clean slab and the free adsorbate, so that a negative one means binding. It has no zero-point, thermal or spin–orbit term.", "method": "Plane-wave PAW DFT, with a dipole correction and Gaussian smearing of 0.2 eV, extrapolated to none. r²SCAN+rVV10 relaxed the slabs at a cutoff of 570 eV with a Γ-centred 3×3 mesh. rev-vdW-DF2, vdW-DF2 and RPBE each relaxed the lowest structure and its references again, with no search of its own (so a looser form may be lower in it) and with the slab scaled to its own lattice, at 510 eV (570 for vdW-DF2). The free adsorbate is in a box, at Γ with 0.01 eV of smearing. The DFT code's cutoffs are the middle of a smooth edge, and its single points have its search for lower electronic states. The slab's runs have no spin.", "slab": "The slab was cut from the bulk crystal, with 4 atomic layers. The lowest 2 are held at the bulk's places. Its cell has 64 Mo, and one adsorbate on one side, which is 0.89 per nm².", "search": "The learned potential PET-MAD with D3 and another learned potential proposed poses from 208 starts and 48 further moves. DFT took a few steps in 10 trials, and went on to relax 4. The search was for the whole molecule, and didn't look for its reactions, whose products may lie much lower. Starts were put in contact, so a barrier may lie between the gas and a structure here.", "known_errors": "Against 16 measured energies of NH₃ and small organic molecules on Cu, Ag, Au and Pt, r²SCAN+rVV10 failed our check. It missed them by 0.22 eV on average (31% of their mean), always binding too strongly, and changes between like cases by 0.22 eV (42%). The other methods' errors in the energies were 11% in rev-vdW-DF2, 34% in vdW-DF2 and 55% in RPBE (4 cases). Against the RPA on its own structures, on Cu, Ru, Mo and TiN, r²SCAN+rVV10 bound molecules more strongly by 0.42 eV on average (44%, in 38 cases), and atoms and radicals by 0.45 eV (12%, in 17). rev-vdW-DF2 did so by 21% and 13%. In 70 random cases, two searches that were at least as thorough as this one differed by over 0.05 eV in five (by up to 1.2 eV, or about 50%), and in a sixth only one of them found a minimum with the molecule whole. So a lower structure is missed in a few per cent or more. In 25 cases, 1.3 to 2 times the area moved the energy by 0.02 eV on average (1%), and 0.19 at most. On ten metallic faces two more held layers moved CO's and O's energies by 0.06 eV on average (2%), and by 0.13 at most.", "adsorption_energy_eV": {"r²SCAN+rVV10": -1.89, "rev-vdW-DF2": -1.75, "vdW-DF2": -1.26, "RPBE": -0.94}, "agreement": "The 4 functionals agree on the sign. They span 0.95 eV, or 50% of r²SCAN+rVV10's value.", "log10_of_the_desorption_rate_per_s": {"about": "Only an estimate, which takes the binding energy for the barrier. Its prefactor of 1e15 per second is assumed, and could be off by two or three powers of ten. Each 0.1 eV of error in the energy is about another, and r²SCAN+rVV10 mostly binds too strongly, so the true rate is probably higher, and may lie outside the range. A reaction may come first.", "150 °C": {"r²SCAN+rVV10": -8, "range_over_the_functionals": [-8, 4]}, "300 °C": {"r²SCAN+rVV10": -2, "range_over_the_functionals": [-2, 7]}}, "in_r²SCAN+rVV10": {"geometry": {"about": "A bond here is a distance within 0.4 Å of the sum of two covalent radii, or 0.3 Å with H.", "binding": "2 of its N are each bonded to 1 Mo of the surface.", "bonds_to_the_surface": {"adsorbate N (which had bonds to 2 H and 1 N) to surface Mo": {"ang": [2.29, 2.29], "bond_index_ICOBI": [0.32, 0.32]}}, "height_of_its_lowest_N_over_the_outermost_Mo_ang": 2.25, "its_most_changed_bonds_free_and_adsorbed_ang": {"N–N": [[1.434, 1.459]], "N–H": [[1.011, 1.02], [1.011, 1.02], [1.015, 1.02], [1.015, 1.02]]}, "largest_move_in_the_slab_but_for_H_ang": {"Mo": 0.1}, "shortest_distance_to_its_periodic_images_ang": 8.48}, "parts_of_the_energy_eV": {"straining_the_slab": 0.14, "straining_the_adsorbate": 0.27, "joining_the_two_in_those_shapes": -2.3}, "rVV10's_term_within_the_whole_eV": -0.3, "bader_charges_e": {"net_on_the_adsorbate's_atoms": 0.05, "at_its_closest_bonds_before_and_after": {"adsorbate N (which had bonds to 2 H and 1 N)": [-0.69, -0.78], "surface Mo": [-0.07, 0.15]}}, "dipole_of_the_free_adsorbate_debye": 1.91, "work_function_clean_and_covered_eV": [4.74, 3.61], "d_band_centre_of_the_clean_site_from_the_fermi_level_eV": {"Mo": -0.22}, "vibrations": {"about": "Harmonic and unscaled. The slab is fixed. Modes against the surface are rough, and those under 100 cm⁻¹ aren't listed.", "free_per_cm": [3555, 3549, 3451, 3439, 1686, 1671, 1332, 1302, 1119, 990, 799, 427], "adsorbed_per_cm": [3465, 3459, 3370, 3363, 1593, 1585, 1368, 1181, 1097, 1068, 922, 483, 472, 372, 304, 169, 141, 114], "change_of_zero_point_energy_on_adsorption_eV": 0.07}, "other_relaxed_structures": [{"binding": "2 of its N are each bonded to 1 Mo of the surface.", "closest_bonds": ["adsorbate N (which had bonds to 2 H and 1 N) to surface Mo, 2.29 Å", "adsorbate N (which had bonds to 2 H and 1 N) to surface Mo, 2.29 Å"], "energy_from_the_same_zero_eV": -1.86}, {"binding": "1 of its N is bonded to 1 Mo of the surface.", "closest_bonds": ["adsorbate N (which had bonds to 2 H and 1 N) to surface Mo, 2.27 Å"], "energy_from_the_same_zero_eV": -1.44}], "structure": {"about": "In Å, from the slab's nearest atom, with z along the outward normal.", "cell_ang": [[10.891, 0.0, 0.0], [-3.63, 10.268, 0.0], [0.0, 0.0, 24.0]], "adsorbate": ["N -0.44 0.58 2.17", "N -0.57 2.03 2.17", "H 0.24 0.28 2.87", "H -1.35 0.19 2.41", "H 0.34 2.43 2.41", "H -1.25 2.34 2.87"], "nearest_atoms_of_the_slab": ["Mo 0.00 0.00 0.00", "Mo -1.00 2.62 0.00", "Mo -2.81 0.00 -0.13", "Mo 1.81 2.62 -0.13", "Mo -1.87 -2.55 -0.08", "Mo 0.87 5.17 -0.08", "Mo -3.68 2.58 -0.09", "Mo 2.68 0.04 -0.09", "Mo -1.85 5.15 -0.08", "Mo 0.85 -2.53 -0.08"]}}, "as_the_other_functionals_relaxed_it": {"rev-vdW-DF2": {"lattice_longer_by_percent": 0.1, "bond_from_its_N_to_Mo_ang": 2.29}, "vdW-DF2": {"lattice_longer_by_percent": 2.7, "bond_from_its_N_to_Mo_ang": 2.38}, "RPBE": {"lattice_longer_by_percent": 1.0, "bond_from_its_N_to_Mo_ang": 2.35}}, "orbital_levels_from_the_vacuum_eV": {"about": "An empty level within 1.2 eV of the vacuum is left out.", "r²SCAN+rVV10": {"free_adsorbate": {"highest_filled": -6.03}}}, "runs_below": "They are those on the slab with its adsorbate, and any that ran out of memory. The references' had like inputs, and are left out with their warnings. The first steps were stopped after six on purpose, which the DFT code can call a failure.", "run_times": ["relaxations with a learned potential, and not DFT (70 atoms): 20 s on one shared H100.", "search for poses with the learned potential PET-MAD-S 1.6.0 and D3 (70 atoms): 1,027 s on 16 vCPUs (AMD EPYC).", "r²SCAN+rVV10 first steps from several poses in the DFT code, 3 runs (70 atoms): 1,056 to 1,621 s each on 8 vCPUs (AMD EPYC).", "r²SCAN+rVV10 relaxation, 2 runs (70 atoms): 385 to 402 s each on 8 vCPUs (AMD EPYC).", "r²SCAN+rVV10 forces at displaced structures, for vibrations, in the DFT code (70 atoms): 4,210 s on 8 vCPUs (AMD EPYC).", "r²SCAN+rVV10 single point, 3 runs (70 atoms): 344 to 694 s each on 8 vCPUs (AMD EPYC).", "rev-vdW-DF2 relaxation (70 atoms): 208 s on 8 vCPUs (AMD EPYC).", "rev-vdW-DF2 single point (70 atoms): 125 s on 8 vCPUs (AMD EPYC).", "vdW-DF2 relaxation (70 atoms): 419 s on 8 vCPUs (AMD EPYC).", "vdW-DF2 single point (70 atoms): 152 s on 8 vCPUs (AMD EPYC).", "RPBE relaxation (70 atoms): 188 s on 8 vCPUs (AMD EPYC).", "RPBE single point (70 atoms): 85 s on 8 vCPUs (AMD EPYC)."]}